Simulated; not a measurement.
{"formula": "CsCdP", "space_group": "P4/nmm", "property": "band gap", "method": {"name": "HSE06, without phonons or spin–orbit coupling, but for the values that name the coupling", "program": "dft", "known_error": "In our tests on 150 semiconductors to which it gave 1 to 4 eV, HSE06 missed the measured gap by 0.3 eV on average, and was up to about 1 eV too narrow in ionic ones."}, "caution": "The crystal's structure or ground state is in some doubt; see the notes after the results.", "values": {"band_gap_eV": 1.06, "gap_type": "indirect", "valence_top_at": "Z", "conduction_bottom_at": "Γ", "least_direct_gap_eV": 1.13, "least_direct_gap_at": "Γ", "band_gap_with_spin_orbit_eV": 1.04}, "structure": {"origin_choice": 2, "cell": {"a": 4.526, "c": 8.504}, "sites": [["Cs", "2c", 0.25, 0.25, 0.3557], ["Cd", "2a", 0.75, 0.25, 0], ["P", "2c", 0.25, 0.25, 0.8216]], "relaxed_in": "r²SCAN+rVV10", "starting_structure": "a calculated one, made by putting other elements into a structure from the Materials Project or the Crystallography Open Database and relaxing it with the learned potential PET-OMat"}, "ground_state": {"method": "r²SCAN+rVV10", "program": "dft", "energy_above_hull_meV_per_atom": 0, "band_gap_eV": 0.64, "magnetic_order": "none"}, "notes_on_the_results": {"notes": ["The gap with spin–orbit coupling is HSE06's, less the 0.02 eV that the coupling takes from the gap in r²SCAN on this structure.", "The remaining notes are on the crystal's structure and ground state.", "The crystal's strongest bonds, judged by their lengths, formed layers before its relaxation, and now form a three-dimensional network."]}, "run_times": {"this_property": ["HSE06 single point with band energies (6 atoms, 108 k-points, bands at 1 k-point): 13 s on 16 vCPUs (Intel Xeon).", "r²SCAN single point, 2 runs (6 atoms): 8 s (192 k-points) and 9 s (75 k-points) on 4 vCPUs (Intel Xeon).", "r²SCAN single point with band energies, 2 runs (6 atoms, 128 k-points): 8 s (bands at 6 k-points) and 19 s (bands at 92 k-points) on 4 vCPUs (Intel Xeon).", "r²SCAN+SOC single point with band energies (6 atoms, 100 k-points, with a search for the band edges over many further k-points): 9 s on 16 vCPUs (Intel Xeon).", "Together these used 8.8 vCPU-minutes.", "Of these, the runs added for a study of the band edges with spin–orbit coupling (methods run: r²SCAN, r²SCAN+SOC) used 5.3 vCPU-minutes.", "A calculation may also rest on runs that weren't added for it."]}}